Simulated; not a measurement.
{"formula": "Sr3(PO4)2", "space_group": "R-3m", "property": "band gap", "method": {"name": "HSE06, without phonons or spin–orbit coupling, but for the values that name the coupling", "program": "dft"}, "notes": ["Coordinates of k are in the reciprocal axes of the conventional cell."], "structure": {"cell": {"a": 5.391, "c": 19.822}, "sites": [["Sr", "3a", 0, 0, 0], ["Sr", "6c", 0, 0, 0.2066], ["P", "6c", 0, 0, 0.4067], ["O", "6c", 0, 0, 0.3294], ["O", "18h", 0.156, 0.844, 0.5668]], "relaxed_in": "r²SCAN", "starting_structure": "a measured one from the Crystallography Open Database"}, "values": {"band_gap_eV": 7.44, "gap_type": "indirect", "valence_top_at": "zone-boundary point k = (0, 0, 1.5)", "conduction_bottom_at": "Γ", "least_direct_gap_eV": 7.61, "least_direct_gap_at": "Γ", "band_gap_with_spin_orbit_eV": 7.43}, "ground_state": {"method": "r²SCAN", "program": "dft", "energy_above_hull_meV_per_atom": 0, "band_gap_eV": 6.45, "magnetic_order": "none"}, "notes_on_the_results": {"notes": ["The gap with spin–orbit coupling is HSE06's, less the 0.01 eV that the coupling takes from the gap in r²SCAN on this structure."], "on_the_method": {"known_error": "In our tests on 19 crystals other than halides to which it gave over 6 eV, HSE06 missed the measured gap, mostly an edge of absorption, by 0.65 eV on average, and was usually too narrow."}}, "run_times": {"this_property": ["HSE06 single point with band energies (13 atoms, 36 k-points, bands at 3 k-points): 20 s on 16 vCPUs (AMD EPYC).", "r²SCAN+SOC single point with band energies (13 atoms, 108 k-points, with a search for the band edges): 28 s on 16 vCPUs (AMD EPYC).", "Together these used 13 vCPU-minutes.", "Of these, the runs added for a study of the band edges with spin–orbit coupling used 7.5 vCPU-minutes."]}}